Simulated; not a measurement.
{"formula": "CaY2O4", "space_group": "Cmcm", "property": "lattice thermal conductivity", "of": {"temperature_K": 600}, "method": {"name": "the phonons' Boltzmann equation with three-phonon, four-phonon and isotope scattering, and wave-like tunnelling between branches, on forces from r²SCAN", "program": "The DFT code, phono3py 4.13 and FourPhonon 1.3, with our own scripts for the force constants", "known_error": "In our test of r²SCAN near 300 K on 7 crystals with such strongly damped phonons, it was typically a factor of 1.4 from the measured value, and mostly too low."}, "notes": ["The crystal is taken as perfectly ordered, and any mixing of its elements on one kind of site, as in a solid solution, would usually lower the conductivity, and greatly if their masses differ widely.", "The conductivity is a mean over directions, for the perfect lattice as it is at 0 K, whether or not that survives to this temperature.", "The force constants were fitted to the forces in 100 randomly displaced supercells, with Born charges found by perturbation theory with r²SCAN.", "The strongest bonds set the cubic forces' share, which says little of a loosely held atom.", "The carriers' medians are weighted by the heat that each mode carries, and that of the free path needn't be the product of the other two. These medians follow whichever modes still carry the heat, so more scattering can raise them.", "Branches are counted from the lowest at each wavevector.", "The phonons' mesh has 650 wavevectors, and a listed mode's share of the heat is that of all its equivalent wavevectors together. The modes nearest Γ also stand for the longer waves that the mesh misses, so their shares, and those of the lowest frequencies, depend on the mesh. The four-phonon rates are sampled at random, so the lifetime and share of a mode that is scattered mostly that way can be far off.", "Tunnelling between branches is in the conductivity, and is left out of the shares of the heat and of the medians.", "An element's sites are numbered in the order in which the structure lists them.", "Wavevectors q are in the reciprocal axes of the conventional cell.", "The remaining notes are on the crystal's structure and ground state.", "The gap in r²SCAN is typically 20 to 30% too narrow, by our tests."], "caution": "Some of these results are doubtful; see the notes after them.", "structure": {"cell": {"a": 3.299, "b": 10.991, "c": 10.884}, "sites": [["Ca", "4c", 0, 0.1122, 0.25], ["Y", "8f", 0, 0.3677, 0.0745], ["O", "4a", 0, 0, 0], ["O", "4c", 0, 0.4673, 0.25], ["O", "8f", 0, 0.2673, 0.6133]], "relaxed_in": "r²SCAN", "starting_structure": "a calculated one from the Materials Project"}, "values": {"conductivity_W_per_m_K": 2.7, "conductivity_by_axis_W_per_m_K": {"a": 3.4, "b": 2.5, "c": 2.2}, "isotopically_pure_conductivity_W_per_m_K": 2.7, "conductivity_in_100_nm_grains_W_per_m_K": 2.4, "conductivity_by_axis_within_one_100_nm_grain_W_per_m_K": {"a": 3.3, "b": 2.1, "c": 1.9}, "frequency_below_which_heat_is_carried_in_100_nm_grains_cm-1": {"50%": 120, "90%": 312}, "percent_of_heat_by_the_lowest_three_branches_in_100_nm_grains": 31, "lattice_thermal_diffusivity_mm2_per_s": 0.98, "isochoric_heat_capacity_MJ_per_m3_K": 2.79, "heat_carriers": {"median_free_path_nm": 3.1, "median_speed_km_per_s": 3.4, "median_lifetime_ps": 0.97, "percent_of_heat_capacity_that_carries_half_the_heat": 2.3}, "frequency_below_which_heat_is_carried_cm-1": {"50%": 99, "90%": 276}, "percent_of_heat_by_frequency_cm-1": {"0 to 50": 26, "50 to 100": 24, "100 to 150": 17, "150 to 200": 13, "200 to 250": 7, "250 to 300": 3, "300 to 350": 3, "350 to 400": 2, "over 400": 4}, "percent_of_heat_by_branch": {"1": 9, "2": 19, "3": 6, "4": 15, "5": 6, "6": 3, "7 to 42": 41}, "modes_that_carry_the_most_heat": [{"branch": 4, "at": "q = (0, 1/5, 0)", "equivalent_wavevectors": 2, "frequency_cm-1": 44, "speed_km_per_s": 7.2, "lifetime_ps": 15, "percent_of_heat": 4.0}, {"branch": 2, "at": "q = (1/13, 0, 1/5)", "equivalent_wavevectors": 4, "frequency_cm-1": 39, "speed_km_per_s": 5.0, "lifetime_ps": 10, "percent_of_heat": 2.8}, {"branch": 2, "at": "q = (1/13, 1/5, 0)", "equivalent_wavevectors": 4, "frequency_cm-1": 44, "speed_km_per_s": 4.8, "lifetime_ps": 11, "percent_of_heat": 2.7}, {"branch": 4, "at": "q = (0, 0, 1/5)", "equivalent_wavevectors": 2, "frequency_cm-1": 39, "speed_km_per_s": 6.3, "lifetime_ps": 12, "percent_of_heat": 2.5}, {"branch": 2, "at": "q = (0, 1/5, 1/5)", "equivalent_wavevectors": 4, "frequency_cm-1": 31, "speed_km_per_s": 3.4, "lifetime_ps": 24, "percent_of_heat": 2.5}, {"branch": 2, "at": "q = (0, 1/5, 0)", "equivalent_wavevectors": 2, "frequency_cm-1": 25, "speed_km_per_s": 4.0, "lifetime_ps": 27, "percent_of_heat": 2.2}, {"branch": 2, "at": "q = (0, 0, 1/5)", "equivalent_wavevectors": 2, "frequency_cm-1": 24, "speed_km_per_s": 3.8, "lifetime_ps": 26, "percent_of_heat": 1.9}, {"branch": 4, "at": "q = (1/13, 0, 0)", "equivalent_wavevectors": 2, "frequency_cm-1": 60, "speed_km_per_s": 7.5, "lifetime_ps": 4.1, "percent_of_heat": 1.6}], "heat_capacity_weighted_anharmonic_linewidth_percent_of_frequency": 6.9, "cubic_forces_at_classical_thermal_displacements_percent_of_harmonic": 21, "four_phonon_percent_of_heat_carrying_phonons_scattering": 22, "tunnelling_percent_of_conductivity": 25}, "ground_state": {"method": "r²SCAN", "program": "dft", "energy_above_hull_meV_per_atom": 74, "magnetic_order": "none"}, "notes_on_the_results": {"notes": ["The conductivity would be 35% higher without four-phonon scattering, and unchanged in the relaxation-time approximation.", "Our own correction for the longest sound waves, which phono3py's mesh samples poorly, gives 8% of the conductivity.", "The grains' walls are taken to scatter every phonon. The conductivity in grains includes 0.68 W/(m K) of tunnelling, which was calculated again with the walls' scattering added to the modes' widths. The values by axis within one grain include tunnelling.", "Tunnelling isn't calculated again for the mean values without four-phonon scattering and with one isotope of each element, but is held at 0.68 W/(m K).", "By the fitted force constants, the lowest optical mode at Γ is 33 cm⁻¹, moving the atoms mostly along a, with 81% of its kinetic energy on Y and 19% on O (14% on O3); and the lowest mode of the waves that double the cell, at q = (0, 0, 1/2), is 24 cm⁻¹, moving the atoms mostly along a, with 71% of its kinetic energy on Y and 21% on O (13% on O3). Under 40 cm⁻¹ the fit can be off by tens of cm⁻¹, and can hide a weak instability. A mode can be low because its atoms are heavy, so these shares needn't show which atom is held most loosely.", "At 600 K its phonons are strongly damped. Heat then also shifts their frequencies, which is left out, and can change the value by a third or more.", "A separate calculation of its harmonic spectrum, by frozen waves, found no imaginary mode at its own wavevectors.", "The remaining notes are on the crystal's structure and ground state.", "Another structure of this formula, one from the Materials Project in space group Fd-3m, lies 17 meV per atom below the crystal."]}, "run_times": {"this_property": ["Drawing of randomly displaced supercells: 1 s on 4 vCPUs (Intel Xeon).", "r²SCAN single point, 40 runs: from 15 s (70 atoms, 2 k-points) to 34 s (56 atoms, 6 k-points) on 4 vCPUs (AMD EPYC), summing to 14 min.", "r²SCAN single point, 64 runs: from 5 s (56 atoms, 8 k-points) to 20 s (70 atoms, 12 k-points) on 16 vCPUs, summing to 12 min.", "r²SCAN DFPT permittivity and Born charges with their ground state (14 atoms, 81 k-points, further k-points of its own for the field's response): 12 s on 16 vCPUs (AMD EPYC).", "phono3py and FourPhonon, phonon Boltzmann transport with three-phonon scattering and randomly sampled four-phonon processes, after a fit of force constants to given forces (14 atoms, 650 three-phonon q-points): 4.7 min on 16 vCPUs (AMD EPYC).", "Together these used 5.5 vCPU-hours."]}}